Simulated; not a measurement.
{"formula": "NaErS2", "space_group": "R-3m", "property": "point defect", "of": {"defect": "interstitial H"}, "method": {"name": "HSE06 supercell at one k-point, with the atoms held where r²SCAN left them after a search in PBEsol, and corrected for its size", "program": "VASP 6.6.1, with our DFT code for the band gap and the permittivities, and pydefect 0.10.1 for the correction", "known_error": "Hydrogen's levels were 0.09 eV from measured ones on average in eight semiconductors, though in wide gaps it came out deep where a shallow state is also seen."}, "notes": ["Charges from +1 to −1 were calculated, in a supercell of 48 atoms whose images lie 10.5 Å apart. There, at one mean-value k-point, away from Γ, VASP relaxed ten defect structures with PBEsol, and then, with r²SCAN, the best at each charge that the defect held. A relaxation stops, often at its first step in the second functional, once it is predicted to gain under 4 meV more in the first or 8 meV in the second, and that gain is counted. One that runs out of steps may have up to 50 meV left. The size correction (after Kumagai and Oba) uses a static permittivity of 8.4 to 14.3 by axis.", "Only its likeliest places were calculated, so a lower one may have been missed. Only the nearest neighbours are listed, so longer bonds may be left out.", "The remaining notes are on the crystal's structure and ground state.", "Er is calculated as trivalent, with its 4f electrons held in the core, so their moment and levels are left out. Its PAW file is pslibrary's, regenerated with an added f projector that was set by agreement with VASP.", "The gap in r²SCAN is usually too narrow, but the 4f levels that are left out, above all Pr's and Tb's, can really lie inside a wide gap, and make the real one narrower still."], "caution": "Some of these results are doubtful; see the notes after them.", "structure": {"cell": {"a": 3.931, "c": 19.821}, "sites": [["Na", "3a", 0, 0, 0], ["Er", "3b", 0, 0, 0.5], ["S", "6c", 0, 0, 0.2421]], "relaxed_in": "r²SCAN", "starting_structure": "a measured one from the Crystallography Open Database"}, "values": {"host_band_gap_eV": 3.25, "stable_charges": [1, -1], "transition_levels": [{"charges": "+1/-1", "above_valence_band_eV": 2.13, "below_conduction_band_eV": 1.12}]}, "ground_state": {"method": "r²SCAN", "program": "our DFT code", "energy_above_hull_meV_per_atom": 0, "magnetic_order_without_4f_moments": "none"}, "notes_on_the_results": {"notes": ["VASP then ran HSE06 on four of the defect's structures and on the perfect cell, with the atoms held. Those are the states that were stable in r²SCAN or might become so, and the hybrid hasn't tested any other charge. The valence-band top is the perfect cell's highest level, moved by r²SCAN's step from its k-point to the true top, and the gap of 3.3 eV is HSE06's by our DFT code. The 4f electrons of Er are held in the core, so any band edge, level or trapping that they would bring is left out.", "As the Fermi level rises through the gap, the defect's charge goes from +1 to −1. (+1/−1) lies 2.13 eV above the valence-band top and 1.12 eV below the conduction-band bottom. It takes more than one electron at once (negative U), and there the charge 0 lies 0.71 eV higher.", "Counting from the valence-band top, the study from r²SCAN's energies, in the same gap, has (+1/−1) at 2.08 eV.", "At a charge of +1, it has 1 S at 1.38 Å. At a charge of −1, it has 3 Er at 2.16 Å, 4 S at 2.49 to 2.59 Å and 1 Na at 2.55 Å.", "HSE06 often makes so wide a gap too narrow, by a few tenths of an eV or, in the widest, by over 2 eV, so levels may lie further from one edge or both than is given, and one just inside the true gap may be missed.", "The remaining notes are on the crystal's structure and ground state.", "Learned potentials relaxed some other structures of this formula and put them higher, and DFT didn't calculate them, so one may still be lower."]}, "run_times": {"this_property": ["Our DFT code, r²SCAN single point (4 atoms, 108 k-points): 6 s on 4 vCPUs (Intel Xeon).", "Our DFT code, HSE06 single point with band energies (4 atoms, 108 k-points, bands at 1 k-point): 15 s on 16 vCPUs (Intel Xeon).", "Our DFT code, r²SCAN single point with band energies (4 atoms, 256 k-points, bands at 4 k-points): 7 s on 4 vCPUs (Intel Xeon).", "Our DFT code, r²SCAN DFPT Γ-point phonons, permittivity and Born charges with their ground state (4 atoms, 108 k-points, 256-point k-mesh for the field's response in a reduced basis, 400-point k-mesh for the sum of the electric susceptibility): 86 s on 4 vCPUs (AMD EPYC).", "pydefect, finite-size charge corrections, 16 runs: 2 to 4 s each on 4 vCPUs, summing to 42 s.", "Its runs, timed or not, include those on the perfect crystal, and the semilocal search for the defect's structures."]}}